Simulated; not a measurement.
{"formula": "BiSbO4", "space_group": "C2/c", "property": "quasiparticle band gap", "method": {"name": "G₀W₀ from r²SCAN, without phonons or spin–orbit coupling, but for the values that name the coupling", "program": "dft", "known_error": "In our tests on nine simple compounds of Tl, Pb or Bi, G₀W₀ from r²SCAN was 0.3 eV too wide on average with spin–orbit coupling."}, "notes": ["For the gap with spin–orbit coupling, each band edge is moved as the coupling moves it in r²SCAN.", "Excitons absorb light below this gap: by some tens of meV in a covalent semiconductor, by up to several tenths of an eV in an oxide, and by 1 to 4 eV where molecular ions or separate groups, such as NO₂⁻ or VO₄³⁻, hold them.", "The DFT code gives the quasiparticle levels, and our own scripts extrapolate them in plane waves and k-points and interpolate them onto a denser mesh of k-points.", "Coordinates of k are in the reciprocal axes of the conventional cell."], "structure": {"cell": {"a": 12.056, "b": 4.917, "c": 5.507, "beta": 104.96}, "sites": [["Bi", "4e", 0, 0.2379, 0.25], ["Sb", "4c", 0.25, 0.25, 0], ["O", "8f", 0.0963, 0.0921, 0.9614], ["O", "8f", 0.1879, 0.4599, 0.6828]], "relaxed_in": "r²SCAN", "starting_structure": "a measured one from the Crystallography Open Database"}, "values": {"band_gap_eV": 4.64, "gap_type": "indirect, but nearly direct", "valence_top_at": "Γ", "conduction_bottom_at": "zone-boundary point k = (1, 0, 0)", "least_direct_gap_eV": 4.7, "least_direct_gap_at": "zone-boundary point k = (1, 0, 0)", "numerical_error_eV": 0.07, "quasiparticle_weight_at_valence_top": 0.76, "quasiparticle_weight_at_conduction_bottom": 0.82, "gap_between_the_same_states_in_r²SCAN_eV": 3.36, "gap_between_the_same_states_with_bare_exchange_eV": 12.6, "band_gap_with_spin_orbit_eV": 4.45, "conduction_bottom_with_spin_orbit_at": "near k = (0.69, 0, 0.01)", "least_direct_gap_with_spin_orbit_eV": 4.48}, "ground_state": {"method": "r²SCAN", "program": "dft", "energy_above_hull_meV_per_atom": 0, "band_gap_eV": 3.36, "band_gap_with_spin_orbit_eV": 3.17, "magnetic_order": "none"}, "notes_on_the_results": {"notes": ["On 48 k-points, with the screening and the empty bands cut off at 100 eV, G₀W₀'s gap is an unconverged 4.42 eV. Extrapolating the mesh, from 16 and 48 points, changes that by −0.01 eV. Extrapolating the basis, by runs with harder PAW files and cutoffs of up to 260 eV on a coarser mesh, and by a remainder that is fitted to higher cutoffs in small cells, changes it by +0.23 eV. The numerical error is about ±0.07 eV, mostly from the basis."]}, "run_times": {"this_property": ["G₀W₀@r²SCAN quasiparticle energies with their ground state, 4 runs (12 atoms): from 12 s (2×2×2 k-mesh, 412 bands, 100 eV screening cutoff) to 47 s (2×2×2 k-mesh, 827 bands, 165 eV screening cutoff) on 4 vCPUs (AMD EPYC), summing to 97 s.", "G₀W₀@r²SCAN quasiparticle energies with their ground state, 2 runs (12 atoms): 20 s (48 k-points, 412 bands, 100 eV screening cutoff) and 39 s (2×2×2 k-mesh, 1,569 bands, 260 eV screening cutoff) on 16 vCPUs (AMD EPYC).", "r²SCAN single point with band energies, 2 runs (12 atoms, 60 k-points): 7 s (bands at 17 k-points) and 7 s (bands at 2 k-points) on 4 vCPUs (AMD EPYC).", "r²SCAN+SOC single point with band energies (12 atoms, 60 k-points, with a search for the band edges over many further k-points): 14 s on 16 vCPUs (AMD EPYC).", "Together these used 27 vCPU-minutes."]}}